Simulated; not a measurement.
{"material": "amorphous Sb₂₄S₇₆", "nominal_atomic_percent": {"S": 76.0, "Sb": 24.0}, "how_its_cells_were_made": "A learned potential (a NEP) cooled 6 melts of about 100 atoms (starting temperature 1200 K) at 0.7 K/ps, under 0.3 GPa, and another, PET-MAD, annealed them. VASP, in r²SCAN+rVV10 without spin, then relaxed each glass's atoms and volume at 0 K. The melts were cooled under a load, which was chosen to bring six trial glasses near their measured densities. So fast a quench leaves more disorder than a real glass has, and the composition may really crystallise or unmix.", "cell": "Number 2 of 6. One cell's values scatter about the glass's.", "atoms_in_the_cell": {"S": 76, "Sb": 24}, "structure": {"method": "A learned potential's quench, last relaxed in r²SCAN+rVV10 by our DFT code.", "cubic_cell_side_angstrom": 13.762, "positions_angstrom": {"S": [[5.93, 8.25, 0.67], [8.06, 10.36, 2.65], [4.56, 5.37, 8.37], [7.01, 10.97, 9.23], [3.99, 1.75, 5.66], [9.27, 8.81, 10.77], [8.47, 6.25, 12.4], [12.46, 2.54, 10.47], [1.49, 0.33, 7.88], [10.61, 5.77, 9.44], [0.38, 7.49, 1.9], [10.35, 3.23, 7.67], [7.64, 3.65, 10.3], [8.59, 4.22, 7.28], [12.36, 8.66, 8.66], [2.84, 12.65, 12.33], [1.78, 1.4, 3.24], [3.35, 6.59, 0.18], [13.64, 2.17, 3.43], [6.32, 13.34, 4.39], [6.43, 3.41, 3.71], [2.73, 4.8, 3.12], [9.13, 2.75, 11.3], [9.1, 13.13, 9.98], [7.49, 0.1, 13.36], [5.97, 7.4, 2.53], [11.76, 11.31, 11.59], [0.53, 6.31, 6.02], [5.45, 2.12, 2.39], [8.97, 5.61, 1.73], [3.92, 2.66, 10.27], [6.44, 12.09, 13.5], [1.47, 9.82, 4.52], [0.74, 8.58, 12.06], [8.07, 2.42, 4.4], [10.05, 2.12, 1.25], [10.17, 7.8, 3.86], [8.98, 12.55, 6.7], [6.15, 3.29, 13.05], [4.72, 10.88, 2.75], [2.19, 6.03, 10.69], [12.22, 12.84, 7.76], [5.66, 7.97, 10.88], [0.45, 3.17, 9.6], [5.71, 1.89, 6.84], [3.54, 7.0, 7.62], [11.27, 8.62, 0.42], [2.18, 10.5, 1.03], [12.78, 10.89, 2.8], [5.78, 0.26, 8.04], [3.82, 0.46, 13.29], [3.75, 10.53, 9.39], [8.91, 8.54, 7.19], [1.44, 3.15, 13.12], [2.5, 12.69, 6.75], [4.84, 3.33, 0.86], [10.62, 2.08, 5.99], [9.17, 5.46, 5.72], [11.81, 8.31, 4.97], [1.68, 13.34, 2.25], [4.5, 12.48, 4.01], [11.69, 4.81, 13.1], [12.65, 0.47, 10.46], [3.3, 10.81, 13.12], [12.23, 11.29, 6.38], [2.76, 3.35, 6.1], [1.51, 6.96, 7.83], [7.58, 10.68, 12.58], [3.56, 4.91, 5.03], [10.03, 12.15, 0.79], [13.39, 0.61, 7.04], [13.24, 11.72, 12.95], [13.33, 3.67, 2.06], [3.1, 9.68, 5.77], [12.76, 5.29, 6.75], [10.87, 13.65, 3.86]], "Sb": [[5.56, 1.27, 11.63], [10.53, 13.51, 11.77], [4.56, 5.66, 10.88], [1.85, 1.75, 11.13], [1.92, 10.47, 7.79], [8.28, 9.03, 0.57], [12.11, 13.03, 1.68], [12.86, 2.6, 13.58], [6.27, 9.4, 4.0], [11.5, 7.71, 10.78], [9.44, 10.6, 8.84], [10.25, 11.44, 4.83], [9.33, 4.16, 13.44], [10.99, 7.25, 7.15], [8.2, 6.29, 9.97], [6.53, 12.1, 6.56], [5.55, 9.02, 8.68], [10.16, 3.72, 4.08], [11.29, 6.58, 1.93], [8.63, 0.18, 1.88], [2.78, 7.21, 2.49], [1.16, 6.26, 12.92], [0.64, 12.19, 4.28], [13.69, 9.47, 0.38]]}}, "density": {"method": "The volume that VASP's r²SCAN+rVV10 gave after the learned potential's quench.", "known_error": "It was about 4% under the measured density in 32 chalcogenide glasses and films.", "g_per_cm3": 3.41}, "thermal_conductivity": {"method": "Calculated by the harmonic theory of Allen and Feldman, in r²SCAN+rVV10 without spin, by our plane-wave PAW DFT code. That relaxed the cell's atoms again at its volume, to 0.003 eV/Å, and found its force constants by perturbation theory, at 300 eV and Γ. They were interpolated to 4×4×4 wavevectors. The long-ranged forces of the Born charges are left out in this cell, where the filled and empty levels at that k-point, which may be a defect's, lie within 0.5 eV, and the levels there are smeared by 0.05 eV. A mode's diffusivity sums its couplings to the others by the heat flux, and we gave that sum's delta function a Gaussian's standard deviation of 0.53 meV, which is four spacings of the lower half of the modes. The modes have Bose–Einstein statistics, and the structure is frozen at every temperature. Anharmonicity, the long free paths of sound waves, any electrons' heat and a film's interfaces are left out.", "known_error": "It usually reads low, and it failed its check on changes. For about 35 chalcogenide glasses and films at room temperature, it gave a median of about 0.75 of the measured value, and 0.6 to 1.15 for eight in ten. Most bulk selenides read about 0.7, as did Ge₂Sb₂Te₅, the best-measured film, while one laboratory's films and two Te-rich glasses mostly read high. It followed the changes among bulk Ge–Ga–Se glasses, but among like tellurides it did worse than assuming none. Other temperatures are unchecked, and many such glasses soften or crystallise below 600 K.", "at_300_k_w_per_m_k": 0.191, "along_x_y_and_z_at_300_k_w_per_m_k": [0.205, 0.185, 0.184], "by_temperature_w_per_m_k": {"100 K": 0.165, "150 K": 0.179, "200 K": 0.186, "250 K": 0.189, "300 K": 0.191, "400 K": 0.194, "500 K": 0.195, "600 K": 0.195}}, "run_times": ["r²SCAN+rVV10 relaxation, perturbation theory and Allen–Feldman sums in our DFT code (100 atoms): 599 s on 16 vCPUs (AMD EPYC)."]}